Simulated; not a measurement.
{"formula": "KZn(BH4)Cl2", "space_group": "P2_1/m", "property": "dielectric response", "method": {"name": "r²SCAN perturbation theory, at 0 K", "program": "dft", "known_error": "In our tests against measurements, in r²SCAN, electronic permittivities of main-group and closed-shell compounds were typically 4% too high (65 crystals)."}, "notes": ["Harmonic stretches of bonds to H lie several per cent above the real ones.", "The indices and the reflectance, at normal incidence, hold well below the gap and above the vibrations, and the polarisability is by Clausius and Mossotti's relation. A single permittivity is a mean over directions, and the single index and the reflectance follow from the mean electronic permittivity. The principal indices are listed lowest first, and the birefringence is their spread.", "Tensors have x along a and y in the plane of a and b, and a Born tensor is that of the atom at its site's listed position, with a row for each direction of the field. An element's sites are numbered in the structure's order.", "The listed frequencies are harmonic, at Γ and transverse, with each degenerate set given once, and a negative one is imaginary. Stability away from Γ wasn't calculated.", "The remaining notes are on the crystal's structure and ground state.", "The gap in r²SCAN is typically 20 to 30% too narrow, by our tests."], "caution": "Some of these results are doubtful; see the notes after them.", "structure": {"cell": {"a": 6.414, "b": 6.007, "c": 8.331, "beta": 103.99}, "sites": [["K", "2e", 0.0031, 0.25, 0.2756], ["Zn", "2e", 0.4917, 0.25, 0.6681], ["B", "2e", 0.7196, 0.25, 0.9087], ["H", "2e", 0.6386, 0.25, 0.0247], ["H", "2e", 0.9125, 0.25, 0.9356], ["H", "4f", 0.3414, 0.5761, 0.1722], ["Cl", "2e", 0.1441, 0.25, 0.6645], ["Cl", "2e", 0.5571, 0.25, 0.4162]], "relaxed_in": "r²SCAN", "starting_structure": "a calculated one from the Materials Project"}, "values": {"static_permittivity": null, "electronic_permittivity": 2.48, "ionic_permittivity": null, "refractive_index": 1.57, "principal_refractive_indices": [1.556, 1.572, 1.593], "birefringence": 0.036, "reflectance_below_the_gap": 0.05, "electronic_polarisability_Å3_per_formula_unit": 12.3, "static_permittivity_tensor": null, "electronic_permittivity_tensor": [[2.48, 0, 0.02], [0, 2.42, 0], [0.02, 0, 2.52]], "born_charges_e": [{"site": "K", "mean": 1.2, "tensor": [[1.2, 0, 0.06], [0, 1.19, 0], [0.05, 0, 1.21]]}, {"site": "Zn", "mean": 1.78, "tensor": [[1.85, 0, -0.02], [0, 1.6, 0], [0.01, 0, 1.89]]}, {"site": "B", "mean": 0.19, "tensor": [[0.09, 0, 0.07], [0, 0.15, 0], [0.03, 0, 0.33]]}, {"site": "H1", "mean": -0.28, "tensor": [[-0.23, 0, 0.07], [0, -0.1, 0], [0.12, 0, -0.51]]}, {"site": "H2", "mean": -0.27, "tensor": [[-0.42, 0, -0.17], [0, -0.09, 0], [-0.17, 0, -0.29]]}, {"site": "H3", "mean": -0.26, "tensor": [[-0.1, 0.07, -0.12], [0.02, -0.3, 0.12], [-0.13, 0.24, -0.39]]}, {"site": "Cl1", "mean": -0.98, "tensor": [[-1.38, 0, -0.02], [0, -0.87, 0], [0.02, 0, -0.7]]}, {"site": "Cl2", "mean": -1.11, "tensor": [[-0.9, 0, 0.23], [0, -1.29, 0], [0.19, 0, -1.15]]}], "infrared_active_frequencies_cm-1": [-69, 35, 69, 89, 111, 129, 135, 136, 160, 172, 307, 311, 389, 442, 560, 978, 1152, 1173, 1226, 1417, 2191, 2219, 2488, 2554], "permittivity_that_each_adds": null, "other_optical_frequencies_cm-1": [-46, 53, 57, 60, 70, 95, 109, 128, 128, 142, 163, 174, 187, 294, 317, 387, 448, 562, 977, 1155, 1174, 1227, 1417, 2195, 2218, 2489, 2560], "highest_polar_longitudinal_frequency_cm-1": 2559}, "ground_state": {"method": "r²SCAN", "program": "dft", "energy_above_hull_meV_per_atom": 25, "magnetic_order": "none"}, "notes_on_the_results": {"notes": ["The static permittivity is too unsure to count as a result. A vibration at Γ is imaginary, at 69i cm⁻¹, so in r²SCAN the crystal would distort, unless zero-point motion or heat holds it. The ions' response holds only at a minimum. Moving the atoms along the vibration at 69i cm⁻¹ would lower the space group to P2_1. From the electrons and the real vibrations alone, the static permittivity would be 5.12 along b, and from 4.19 to 5.69 in the plane of a and c, with a mean of 5.00. That leaves out a polar vibration that came out imaginary or at zero, so a real crystal's value may be far higher for a field along that vibration's dipole.", "The lowest optical vibration's kinetic energy is 51% Cl and 40% Zn, and the highest one's 89% H and 11% B.", "By site, the lowest vibration's kinetic energy is 50% Cl2 and 40% Zn.", "The structure's symmetry forbids piezoelectricity."]}, "run_times": {"this_property": ["r²SCAN DFPT Γ-point phonons, permittivity and Born charges with their ground state (18 atoms, 36 k-points, further k-points of its own for the field's response): 24 s on 16 vCPUs (AMD EPYC)."]}}